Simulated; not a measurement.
{"formula": "Ba3BeON2", "space_group": "P4/mmm", "property": "refractive index and optical absorption", "method": {"name": "r²SCAN by independent particles, moved to HSE06's gap, without excitons, local fields, phonons or spin–orbit coupling", "program": "dft", "known_error": "In our tests on 54 crystals with direct gaps over 1.2 eV, it missed the refractive index measured below the gap by 3% on average, while Abbe numbers were about a quarter too high, and absorption near the edge was often only half the measured."}, "notes": ["The onsets share the error of HSE06's gap. In our tests on 150 semiconductors to which it gave 1 to 4 eV, HSE06 missed the measured gap by 0.3 eV on average, and was up to about 1 eV too narrow in ionic ones."], "caution": "Some of these results are doubtful; see the notes after them.", "structure": {"cell": {"a": 4.054, "c": 8.808}, "sites": [["Ba", "1a", 0, 0, 0], ["Ba", "2h", 0.5, 0.5, 0.2956], ["Be", "1b", 0, 0, 0.5], ["O", "1c", 0.5, 0.5, 0], ["N", "2g", 0, 0, 0.3244]], "relaxed_in": "r²SCAN", "starting_structure": "a calculated one, made by putting other elements into a structure from the Materials Project or the Crystallography Open Database and relaxing it with the learned potential PET-OMat"}, "values": {"refractive_index_at_long_wavelengths": 2.25, "electronic_permittivity": 5.07, "refractive_index_at_589_nm": 2.32, "refractive_index_at_589_nm_by_polarisation": {"across c": 2.27, "along c": 2.45}, "birefringence_at_long_wavelengths": 0.238, "birefringence_at_589_nm": 0.186, "abbe_number": null, "onset_of_direct_absorption_at_1_per_μm_eV": 1.52, "onset_above_band_gap_eV": 0.05, "onset_of_direct_absorption_at_10_per_μm_eV": 3.09, "direct_absorption_at_589_nm_per_μm": 4.6, "efficiency_of_an_ideal_solar_cell_0.5_μm_thick_by_direct_absorption_percent": 30.1}, "ground_state": {"method": "r²SCAN", "program": "dft", "energy_above_hull_meV_per_atom": 32, "magnetic_order": "none"}, "notes_on_the_results": {"notes": ["Every transition is moved up by 0.62 eV, which makes the least direct gap 1.51 eV, as in HSE06. The band gap in HSE06 is 1.47 eV, and without phonons nothing is absorbed between the two.", "The transition across r²SCAN's least direct gap, at A, is weak: its Kane energy 2|p|²/m is 0.22 eV, as a mean over polarisations (0.00 across c and 0.65 along c). Several states lie at each end, and the Kane energy is summed over those at one end. No transition at that point up to 3.0 eV higher has a mean Kane energy of 1 eV.", "The polarisations' onsets lie close together: their spread, from where one reaches 1 per μm to where all do, is 0.05 eV.", "Up to 9 eV, the mean ε₂, smoothed by 0.1 eV, has peaks of 3.5 at 4.9 eV, 4.2 at 6.1 eV and 5.9 at 7.6 eV.", "Light of 589 nm lies above the direct gap, so the index there is the real part of a complex one, which we haven't tested and which can change fast with the wavelength. The mean index doesn't rise from 656 nm to 486, where it is 2.35 and 2.34, so it has no Abbe number.", "Sunlight (AM1.5G) offers 30.1 mA/cm² above the band gap of 1.47 eV, of which a film 500 nm thick on a mirror, with no reflection at its front, absorbs 27.9. With only the radiative loss of a perfect absorber with that gap, a film's efficiency would be 30.1%.", "Spin–orbit coupling, which is left out, narrows the band gap by 0.08 eV, and may move the onsets by as much.", "The remaining notes are on the crystal's structure and ground state.", "At its size, the gap in r²SCAN is typically 20 to 40% too narrow, by our tests, and can be under half the real one."]}, "run_times": {"this_property": ["HSE06 single point with band energies (7 atoms, 147 k-points, bands at 5 k-points): 11 s on 16 vCPUs (Intel Xeon).", "r²SCAN single point with independent-particle optics (7 atoms, 216 k-points, 68 bands, k·p interpolation between the k-points): 31 s on 4 vCPUs (Intel Xeon).", "r²SCAN single point with independent-particle optics (7 atoms, 216 k-points, 1 k-point for the optics, 26 empty bands): 11 s on 4 vCPUs (Intel Xeon).", "Together these used 5.7 vCPU-minutes."]}}